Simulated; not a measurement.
{"formula": "KNaSmTaO5", "space_group": "P4/nmm", "property": "doping limits", "method": {"name": "r²SCAN supercells of the charged native defects, at one k-point, corrected for their size, and set against HSE06's band edges", "program": "VASP 6.6.1, with our DFT code for the band edges and the permittivity, and pydefect 0.10.1 for the correction", "known_error": "Where two crystals' limits differed by 0.75 eV or more, the one with the lower value had reached the higher measured carrier density in 26 of 26 p-type pairs, mostly against three oxides, and 36 of 47 n-type ones, and in wide gaps the limits can be too hopeful by 0.7 eV or more."}, "notes": ["A limit is the Fermi level at which the first of these native defects costs nothing, and says nothing of whether a dopant dissolves or is shallow.", "The remaining notes are on the crystal's structure and ground state.", "Sm is calculated as trivalent, with its 4f electrons held in the core, so their moment and levels are left out. Its PAW file is pslibrary's, regenerated with an added f projector that was set by agreement with VASP.", "Sm's empty 4f level may really lie below the conduction band, and narrow the gap.", "The gap in r²SCAN is usually too narrow, unless a real 4f level lies inside it.", "The ground state's values with spin–orbit coupling are our DFT code's without it, plus the changes that VASP finds in r²SCAN, since our DFT code can't add it with our PAW files that hold 4f electrons in the core."], "values": {"host_band_gap_eV": 5.08, "p_type_limit_above_valence_band_eV": 1.19, "n_type_limit_below_conduction_band_eV": 0.25, "growth_for_these_limits": "the best for each doping", "are_only_lower_bounds": true}, "structure": {"origin_choice": 2, "cell": {"a": 5.691, "c": 8.226}, "sites": [["K", "2a", 0.75, 0.25, 0], ["Na", "2c", 0.25, 0.25, 0.2411], ["Sm", "2b", 0.75, 0.25, 0.5], ["Ta", "2c", 0.25, 0.25, 0.7407], ["O", "2c", 0.25, 0.25, 0.9649], ["O", "8j", 0.0187, 0.0187, 0.6693]], "relaxed_in": "r²SCAN", "starting_structure": "a calculated one from the Materials Project"}, "ground_state": {"method": "r²SCAN", "program": "our DFT code", "energy_above_hull_meV_per_atom": 0, "magnetic_order_without_4f_moments": "none"}, "notes_on_the_results": {"notes": ["The limits are from vacancies of K, Na, Sm, Ta and O; the vacancy of a whole TaO₅ ion; interstitial K, Na, Sm, Ta and O; the antisites O on K, O on Na, O on Sm, O on Ta, K on O, Na on O, Sm on O, Sm on K, Sm on Na, Ta on O, Ta on K, Ta on Na, Ta on Sm, K on Sm, Na on Sm, Na on Ta and Sm on Ta. Net charges are in brackets, with any spin. With its electrons paired, each is taken at its usual charges, or, if it has none, at growing charges of both signs, up to one that is too great for it, and beyond 4 only as far as its ions' full charges lead. Unpaired electrons are tried where one of those states has a level for them. A listed state needn't be the defect's stable one anywhere in the gap, and at a high charge may include carriers that the host traps beside it. No molecular ion was calculated as an interstitial. The supercell has 72 atoms, and its images lie 11.4 Å apart. There, at one mean-value k-point, away from Γ, VASP relaxed 145 defect structures with PBEsol, and then, with r²SCAN, each defect's best at each charge that it held. A relaxation stops, often at its first step in the second functional, once it is predicted to gain under 4 meV more in the first or 8 meV in the second, and that gain is counted. One that runs out of steps may have up to 50 meV left. The size correction (after Kumagai and Oba) uses a static permittivity of 12.2 to 12.8 by axis.", "Aligned by the mean electrostatic potential, HSE06's valence-band top lies 0.71 eV below r²SCAN's, and its conduction-band bottom 0.31 eV above r²SCAN's, whose gap is 4.05 eV with the supercell's settings. These values leave out spin–orbit coupling, which hardly changes the ground state's gap. The 4f electrons of Sm are held in the core, so any band edge, level or trapping that they would bring is left out. HSE06 can make a gap this wide too narrow, and both limits too hopeful. In our tests the limits were up to 0.7 eV too hopeful in main-group oxides and nitrides, and the gaps fell shortest in salts, while those of titanates and a tantalate were about right. The chemical potentials are bounded by the crystal's competing phases, calculated in our DFT code with r²SCAN at 0 K, and by O₂ at 1000 K and 1 bar, with free energies from CODATA and the NIST-JANAF tables. Any lower form of its own formula is ignored.", "p-type limit: 1.19 eV, counted from the valence-band top into the gap. With the Fermi level there, the O vacancy (2+) costs nothing. This is in the growth that favours p-type doping most, with chemical potentials, counted from the elements at 0 K, of −1.81 eV for K, −1.98 eV for Na, −7.76 eV for Sm, −9.84 eV for Ta and −1.10 eV for O, in equilibrium with O₂ gas at 1000 K and 1 bar, solid K₃TaO₄ (structure by analogy), solid Na₃TaO₄ (structure by analogy) and solid K₂Na₂Sm₄Ta₂O₁₃ from the Materials Project.", "In that growth, with the Fermi level at the valence-band top, the formation energies, in the order in which the donors would pin it, are −2.39 eV for the O vacancy (2+), −2.28 eV for Sm on Na (2+), −2.61 eV for Ta on Na (4+), −1.95 eV for Na on O (3+), −1.67 eV for K on O (3+), −2.64 eV for Sm on O (5+), −2.32 eV for the TaO₅ vacancy (5+), −0.78 eV for Sm on K (2+), −0.80 eV for Ta on Sm (3+, spin 1/2), −0.74 eV for interstitial Sm (3+), −0.82 eV for the TaO₅ vacancy (4+, spin 1/2), −0.39 eV for Ta on Sm (2+), 0.01 eV for interstitial Na (+), 0.21 eV for Ta on Na (3+, spin 1/2), 0.46 eV for interstitial Ta (5+), 1.55 eV for Ta on K (4+), 2.44 eV for interstitial Ta (4+, spin 1/2), 2.62 eV for Sm on O (4+, spin 1/2), 0.86 eV for interstitial K (+), 2.24 eV for O on Na (2+, spin 1/2), 5.86 eV for Ta on O (5+), 3.84 eV for Ta on K (3+, spin 1/2), 4.46 eV for Sm on O (3+), 3.14 eV for Na on O (2+, spin 1/2), 3.24 eV for K on O (2+, spin 1/2), 1.87 eV for Sm on Na (+, spin 1/2), 7.76 eV for Ta on O (4+, spin 1/2), 3.05 eV for Sm on K (+, spin 1/2), 3.24 eV for O on Na (+), 10.30 eV for Ta on O (3+), 3.56 eV for Ta on Sm (+, spin 1/2), 9.12 eV for Sm on O (2+, spin 1/2), 5.10 eV for Na on O (+), 5.17 eV for K on O (+), 13.21 eV for Ta on O (2+, spin 1/2), 13.05 eV for Sm on O (+) and 16.88 eV for Ta on O (+). For Ta on O (7+) and Ta on O (6+) there is only a rough estimate from PBEsol, by which each would pin the Fermi level later. Around the O vacancy (2+), one O atom nearby moves 1.0 Å, to lie between two empty sites, and then has 1 Ta at 1.86 Å and 1 Sm at 2.36 Å, while one other O atom moves 1.0 Å towards the site.", "n-type limit: 0.25 eV, counted from the conduction-band bottom into the gap. With the Fermi level there, the K vacancy (−), K on Sm (2−) and Na on Sm (2−) cost nothing. By HSE06's edges that is too near the edge to tell whether n-type doping is hindered. This is in the growth that favours n-type doping most, with chemical potentials, counted from the elements at 0 K, of −0.05 eV for K, −0.24 eV for Na, −2.04 eV for Sm, 0.00 eV for Ta and −4.91 eV for O, in equilibrium with elemental Ta and solid K₂Na₂Sm₄Ta₂O₁₃ from the Materials Project.", "In that growth, with the Fermi level at the conduction-band bottom, the formation energies, in the order in which the acceptors would pin it, are −0.25 eV for the K vacancy (−), −0.49 eV for K on Sm (2−), −0.49 eV for Na on Sm (2−), 0.04 eV for interstitial O (2−), 0.17 eV for O on Na (3−), 0.10 eV for the Na vacancy (−), 0.92 eV for the Sm vacancy (3−), 0.78 eV for Sm on Ta (2−), 2.10 eV for O on Sm (5−), 1.32 eV for O on K (3−), 2.16 eV for Na on Ta (4−), 4.39 eV for the Ta vacancy (5−), 4.40 eV for O on Sm (4−, spin 1/2), 3.21 eV for O on K (2−, spin 1/2), 3.52 eV for O on Na (2−, spin 1/2), 9.31 eV for O on Ta (5−), 6.24 eV for K on O (3−), 6.39 eV for O on Sm (3−), 9.97 eV for O on Ta (4−, spin 1/2), 7.53 eV for Ta on O (3−), 5.13 eV for the Sm vacancy (2−, spin 1/2), 3.10 eV for interstitial O (−, spin 1/2), 7.10 eV for Ta on O (2−, spin 1/2), 11.91 eV for O on Ta (3−), 4.07 eV for Na on Sm (−, spin 1/2), 4.10 eV for K on Sm (−, spin 1/2), 4.45 eV for Sm on Ta (−, spin 1/2), 4.61 eV for Na on O (−), 9.57 eV for O on Sm (2−, spin 1/2), 5.47 eV for O on K (−), 5.61 eV for K on O (−), 6.71 eV for O on Na (−), 14.11 eV for O on Ta (2−, spin 1/2), 7.22 eV for Ta on O (−, spin 1), 7.83 eV for Sm on O (−), 13.25 eV for O on Sm (−) and 17.39 eV for O on Ta (−). Where a defect costs more at a greater charge, by these energies it never takes that charge with the Fermi level in the gap. For a lower form of O on Sm (5−), a lower form of O on Ta (5−) and Na on Ta (3−) there is only a rough estimate from PBEsol, by which each would pin the Fermi level later. Around the K vacancy (−), its 12 nearest O (at first 2.86 to 3.39 Å away) move about 0.05 Å outwards, and its 4 nearest Na (at first 3.47 Å away) move about 0.1 Å inwards.", "O on K (+), O on Na (3+), O on Sm (+) and O on Ta (+) are left out, since each doesn't hold that charge here, and takes electrons from the valence band or from distant atoms. O on Ta (7−), O on Ta (6−), K on O (2−), Na on O (3−), Na on O (2−), Sm on O (3−) and Sm on O (2−) are left out, since each doesn't hold that charge here, and gives electrons to the conduction band or to distant atoms. The Ta vacancy (4−) is left out, since it gave no energy, so a limit may in truth lie deeper in the gap. Whether a defect holds a charge was tested only in PBEsol or r²SCAN, so a state that is left out might be held with the Fermi level between r²SCAN's band edge and HSE06's. The n-type limit lies beyond r²SCAN's own band edge, so such a state could pin the Fermi level sooner. A hole or an electron in a wide orbital that is made of a band's own states is taken to move with that band's edge from r²SCAN to HSE06. The formation energies above include that change, which is 0.71 eV for the Sm vacancy (2−, spin 1/2), 0.62 eV for K on O (−), 0.62 eV for K on O (3−), 0.71 eV for K on Sm (−, spin 1/2), 0.62 eV for Na on O (−) and 0.71 eV for Na on Sm (−, spin 1/2)."]}, "run_times": {"this_property": ["Our DFT code, r²SCAN single point (18 atoms, 36 k-points): 11 s on 4 vCPUs (Intel Xeon).", "Our DFT code, HSE06 single point (18 atoms, 32 k-points): 41 s on 16 vCPUs (Intel Xeon).", "Our DFT code, r²SCAN single point with band energies (18 atoms, 64 k-points, bands at 4 k-points): 17 s on 4 vCPUs (Intel Xeon).", "Our DFT code, r²SCAN DFPT Γ-point phonons, permittivity and Born charges with their ground state (18 atoms, 36 k-points): 3.5 min on 16 vCPUs (AMD EPYC).", "pydefect, finite-size charge corrections, 220 runs: 2 to 4 s each on 4 vCPUs, summing to 8.8 min.", "Its runs, timed or not, include those on the perfect crystal, and any on an element, but not those behind its hull of competing phases."]}}